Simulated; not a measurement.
{"material": "amorphous Ge₄₇Sb₉Se₂₉Te₁₅", "family": "selector and phase-change alloys", "design": {"base": "Ge", "second": "Te", "second_percent": 15, "third": "Sb", "third_percent": 9, "fourth": "Se", "fourth_percent": 29}, "nominal_atomic_percent": {"Ge": 47.0, "Sb": 9.0, "Se": 29.0, "Te": 15.0}, "method": "One cell of this glass, which learned potentials quenched from the melt and DFT then relaxed. One cell's values scatter about the glass's. The melts were cooled under a load, which was chosen to bring six trial glasses near their measured densities. So fast a quench leaves more disorder than a real glass has, and the composition may really crystallise or unmix. VASP then calculated the cells in r²SCAN+rVV10 at one k-point, without spin. A cell counts as relaxed if no force is over 0.15 eV/Å. A learned potential proposes how the ions follow a strain or a field, and directions in which it slides are pinned. That can leave one cell's modulus a fifth too high. The moduli are Voigt's averages, an upper bound. Neighbours are counted within 0.4 Å of the sum of their covalent radii but not across four-membered rings, and their means are over the atoms. The mean bond length averages each kind of bond's median. The formation energy is from the elements' crystals and molecules, whose runs had their own cutoff and k-meshes, with no correction. The electrons' responses are plain r²SCAN's. The spectrum is of independent electrons on a finer mesh, with the empty bands raised by HSE06's shift. Tauc's line is fitted where α is 100,000 to 400,000 per cm. The index is at 1550 nm, from that spectrum alone. The index leaves out the defects' absorption, below the Tauc gap or under 0.25 eV in r²SCAN. A nearly gapless cell's index can be a fifth from the others'.", "check_against_measurements": {"summary": "Against measurements on chalcogenide films and glasses, this method's mean error, and its root-mean-square error in a change, were: density 3% low and 4% (32 cases, and 1 with no value); Young's modulus 14% low and 20% (32 cases); index 7% high and 11% (18 cases); dielectric constant κ 4% high and 24% (8 cases, and 2 with no value); Tauc gap 22% low and 29% (27 cases). Over amorphous materials of all sorts, they were 1% high and 2% for 50 bond lengths, and 1% high and 13% for 53 coordination numbers. Between like materials the Tauc gap did no better than predicting no change. There were too few cases to judge dielectric constant κ. No formation energy or thermal conductivity was compared.", "properties": {"density": {"bar": "met", "least_change_taken_as_resolved": "10%"}, "Young's modulus": {"bar": "missed, with an error in a change of 20%, against a bar of 13% and 44% for predicting no change", "least_change_taken_as_resolved": "22%"}, "refractive index": {"bar": "missed, with an error in a change of 11%, against a bar of 3.5% and 22% for predicting no change", "least_change_taken_as_resolved": "13%"}, "mean bond length": {"bar": "missed, with an error in a change of 2.7% among films, against a bar of 2% and 22% for predicting no change", "least_change_taken_as_resolved": "4%"}, "mean coordination number": {"bar": "missed, with an error in a change of 13% (15% among films), against a bar of 10% and 69% for predicting no change", "least_change_taken_as_resolved": "17%"}}, "failed": {"Tauc gap, between like materials": "an error in a change of 29%, against a bar of 9% and 24% for predicting no change"}}, "atoms_in_the_cell": {"Ge": 47, "Sb": 10, "Se": 29, "Te": 15}, "density_g_per_cm3": 5.183, "youngs_modulus_gpa": 32.699, "mean_coordination": 3.05, "mean_bond_length_angstrom": 2.577, "formation_energy_ev_per_atom": -0.021, "static_dielectric_constant": 28.344, "refractive_index": 4.198, "tauc_gap_ev": 0.591, "bulk_modulus_gpa": 23.158, "shear_modulus_gpa": 12.928, "electronic_dielectric_constant": 14.605, "hse06_gap_between_levels_at_gamma_ev": 0.742, "failures": [], "structure_from_the_learned_potential": {"cubic_cell_side_angstrom": 14.126, "positions_angstrom": {"Ge": [[10.064, 7.419, 12.461], [11.785, 9.436, 3.081], [12.755, 10.763, 6.86], [8.619, 10.336, 5.494], [6.18, 10.734, 8.9], [10.016, 13.812, 11.478], [4.897, 9.328, 3.098], [7.775, 6.418, 3.978], [6.219, 13.328, 11.78], [8.615, 13.981, 4.422], [12.278, 3.599, 3.334], [7.042, 1.16, 0.825], [6.397, 7.392, 13.091], [3.084, 4.497, 12.231], [0.376, 10.629, 1.24], [4.515, 2.959, 13.53], [4.067, 8.11, 7.017], [7.546, 11.341, 12.567], [12.796, 2.151, 11.188], [1.842, 2.148, 5.737], [5.344, 13.301, 1.552], [7.922, 7.828, 11.231], [1.752, 3.072, 3.334], [4.792, 10.892, 1.15], [6.77, 0.805, 8.761], [13.711, 13.716, 13.713], [3.469, 3.642, 1.589], [1.671, 12.615, 0.528], [13.275, 10.286, 12.095], [6.994, 11.754, 6.824], [8.961, 5.561, 1.943], [6.885, 5.543, 0.59], [6.57, 9.68, 0.034], [7.322, 8.877, 3.863], [8.927, 3.311, 5.225], [6.623, 5.85, 7.496], [9.86, 3.446, 2.952], [13.918, 2.531, 1.898], [13.835, 3.835, 13.848], [0.958, 0.578, 8.543], [8.033, 10.163, 10.47], [10.35, 9.967, 9.55], [4.695, 6.17, 9.56], [12.967, 5.905, 3.088], [4.917, 5.581, 2.108], [7.049, 1.805, 4.713], [13.044, 12.614, 10.937]], "Sb": [[12.007, 8.259, 10.827], [10.521, 7.693, 1.063], [1.316, 6.322, 6.651], [1.978, 11.371, 7.956], [3.24, 11.056, 13.104], [2.071, 3.743, 9.707], [4.846, 12.902, 5.576], [10.728, 5.179, 9.861], [13.149, 3.01, 5.794], [10.614, 1.768, 6.622]], "Se": [[7.722, 5.918, 9.791], [0.366, 9.428, 8.191], [6.604, 12.536, 3.649], [8.326, 9.568, 1.695], [4.131, 9.493, 9.169], [3.851, 7.686, 1.707], [1.851, 5.092, 0.199], [6.495, 8.221, 6.832], [7.769, 0.929, 11.341], [4.253, 6.793, 12.042], [5.945, 2.435, 2.666], [12.865, 6.472, 0.777], [5.343, 1.375, 6.298], [8.448, 13.364, 7.774], [11.628, 11.878, 8.858], [11.064, 1.619, 12.701], [5.174, 12.932, 9.612], [10.073, 5.029, 12.388], [9.284, 12.57, 13.555], [6.859, 3.568, 13.352], [5.576, 5.535, 4.385], [13.148, 4.422, 10.684], [0.081, 9.638, 3.343], [8.874, 5.595, 6.021], [1.348, 12.738, 10.185], [13.105, 5.143, 7.159], [2.771, 4.15, 6.804], [13.285, 0.254, 1.922], [12.725, 0.93, 9.155]], "Te": [[2.912, 13.7, 2.576], [1.222, 9.004, 13.342], [0.195, 13.121, 6.398], [0.934, 1.683, 12.45], [4.16, 0.404, 12.884], [11.772, 7.441, 4.806], [10.515, 11.613, 4.188], [4.885, 3.468, 9.858], [3.405, 10.004, 5.12], [9.955, 8.78, 7.243], [12.094, 10.959, 0.278], [9.536, 0.978, 2.034], [9.451, 2.76, 8.978], [1.379, 5.742, 3.641], [1.821, 6.564, 9.593]]}}, "structure_relaxed_by_dft": {"cubic_cell_side_angstrom": 14.146, "positions_angstrom": {"Ge": [[10.067, 7.401, 12.487], [11.864, 9.51, 3.151], [12.741, 10.738, 6.818], [8.658, 10.324, 5.577], [6.151, 10.724, 8.917], [10.107, 13.787, 11.498], [4.952, 9.352, 3.142], [7.81, 6.483, 3.948], [6.269, 13.36, 11.767], [8.598, 14.01, 4.484], [12.262, 3.63, 3.288], [7.09, 1.157, 0.839], [6.437, 7.461, 13.155], [2.944, 4.565, 12.209], [0.382, 10.673, 1.268], [4.47, 3.013, 13.498], [4.121, 8.019, 7.06], [7.559, 11.36, 12.591], [12.838, 2.155, 11.217], [1.862, 2.083, 5.648], [5.385, 13.345, 1.538], [7.939, 7.803, 11.267], [1.759, 3.071, 3.32], [4.777, 10.94, 1.203], [6.703, 0.791, 8.756], [13.753, 13.739, 13.698], [3.443, 3.674, 1.578], [1.703, 12.632, 0.464], [13.392, 10.281, 12.077], [6.959, 11.718, 6.826], [8.987, 5.6, 1.89], [6.877, 5.572, 0.581], [6.609, 9.74, 0.104], [7.401, 8.949, 3.84], [8.859, 3.352, 5.251], [6.634, 5.839, 7.554], [9.822, 3.446, 2.967], [13.952, 2.535, 1.882], [13.838, 3.874, 13.893], [1.05, 0.467, 8.539], [8.005, 10.147, 10.488], [10.327, 9.977, 9.563], [4.616, 6.207, 9.676], [12.982, 5.956, 3.111], [4.895, 5.617, 2.089], [7.001, 1.803, 4.687], [12.965, 12.618, 10.796]], "Sb": [[11.988, 8.271, 10.817], [10.538, 7.813, 1.053], [1.247, 6.404, 6.605], [1.983, 11.284, 7.995], [3.268, 10.975, 13.137], [1.964, 3.625, 9.174], [4.805, 12.858, 5.625], [10.747, 5.18, 9.874], [13.155, 2.968, 5.752], [10.592, 1.776, 6.543]], "Se": [[7.713, 5.856, 9.857], [0.356, 9.366, 8.243], [6.571, 12.555, 3.696], [8.401, 9.808, 1.761], [4.099, 9.457, 9.203], [3.865, 7.75, 1.709], [1.797, 5.143, 0.285], [6.544, 8.22, 6.925], [7.855, 0.898, 11.2], [4.265, 6.865, 12.182], [6.114, 2.616, 2.618], [12.912, 6.623, 0.813], [5.188, 1.357, 6.177], [8.381, 13.388, 7.742], [11.523, 11.907, 8.766], [11.082, 1.611, 12.713], [5.13, 12.91, 9.651], [10.105, 4.999, 12.396], [9.283, 12.632, 13.57], [6.814, 3.627, 13.315], [5.571, 5.649, 4.367], [13.175, 4.413, 10.712], [0.151, 9.885, 3.451], [8.865, 5.644, 6.032], [1.324, 12.641, 10.217], [13.194, 5.065, 7.202], [2.789, 4.202, 6.671], [13.344, 0.232, 1.925], [12.828, 0.825, 9.222]], "Te": [[2.944, 13.796, 2.515], [1.269, 8.95, 13.469], [0.138, 13.071, 6.396], [0.968, 1.752, 12.473], [4.251, 0.384, 12.965], [11.883, 7.479, 4.903], [10.66, 11.616, 4.483], [4.684, 3.442, 9.869], [3.448, 9.931, 5.198], [9.987, 8.713, 7.305], [12.125, 10.924, 0.22], [9.58, 0.934, 2.081], [9.635, 2.654, 9.033], [1.394, 5.738, 3.672], [1.776, 6.464, 9.617]]}}, "run_times": ["melt and quench on a learned NEP in LAMMPS, and an anneal on PET-MAD-S 1.6, 6 runs (99 to 101 atoms): 1,146 to 1,380 s each on 4 vCPUs (AMD EPYC).", "r²SCAN+rVV10 relaxation in VASP, 6 runs (99 to 101 atoms): 325 to 1,086 s each on 16 vCPUs (AMD EPYC, Intel Xeon).", "r²SCAN response to a field in VASP, 3 runs (99 to 101 atoms): 2,271 to 3,394 s each on 16 vCPUs (AMD EPYC, Intel Xeon).", "r²SCAN+rVV10 force constants in VASP, 3 runs (99 to 101 atoms): 465 to 536 s each on 16 vCPUs (AMD EPYC, Intel Xeon).", "r²SCAN+rVV10 elastic constants in VASP, 6 runs (99 to 101 atoms): 803 to 1,037 s each on 16 vCPUs (AMD EPYC, Intel Xeon).", "HSE06 levels in VASP, 4 runs (99 to 101 atoms): 133 to 235 s each on 16 vCPUs (AMD EPYC, Intel Xeon).", "r²SCAN optical spectrum in VASP, 4 runs (99 to 101 atoms): 362 to 657 s each on 16 vCPUs (AMD EPYC, Intel Xeon).", "r²SCAN response to a field in VASP, with no result: 59 s on 16 vCPUs (Intel Xeon)."]}